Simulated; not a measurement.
{"formula": "VRhPd2", "space_group": "Pmmn", "property": "electric field gradients and quadrupole couplings", "method": {"name": "r²SCAN", "program": "our DFT code", "known_error": "In our tests on 74 crystals, none a known magnet or with a U, 83 quadrupole couplings lay typically 10% from the measured ones, but small ones can be far off, and in four salts with nearly degenerate d orbitals Fe's Mössbauer splittings were mostly 1.6 to 3 times too large."}, "notes": ["The gradients are for atoms at rest. Vzz is the tensor's principal value of largest size. A coupling is the size of eQVzz/h, for the isotope's tabulated quadrupole moment Q (Stone, IAEA, INDC(NDS)-0833, 2021).", "The gradient at Pd is what is left of large parts that cancel. In our repeats of gradients over 0.3 × 10²¹ V/m² that passed our other checks, our DFT code's and VASP's sizes differed by over a quarter at 3 of 36 sites of Pd and 12 of 55 of Pt.", "The gradients are those of the magnetic state, whose order, uneven filling of the orbitals or slight distortion can give a site a gradient or an asymmetry that the structure's symmetry forbids. Where it makes a site's atoms differ, the largest is given. An NQR line leaves out the hyperfine field of that order, which would split it.", "The remaining notes are on the crystal's structure and ground state.", "r²SCAN can give a metal moments that are too large, or that the real one lacks, and can choose the wrong order."], "caution": "Some of these results are doubtful; see the notes after them.", "structure": {"origin_choice": 2, "cell": {"a": 4.312, "b": 5.403, "c": 4.827}, "sites": [["V", "2a", 0.25, 0.25, 0.1491], ["Rh", "2b", 0.25, 0.75, 0.149], ["Pd", "4e", 0.25, 0.5002, 0.6632]], "relaxed_in": "r²SCAN", "starting_structure": "a calculated one from the Alexandria database"}, "values": {"sites": {"V": {"Vzz_1e21_V_per_m2": -1.08, "asymmetry": 0.57, "Vzz_axis": "along a", "isotope": "51V", "quadrupole_coupling_size_MHz": 1.36, "highest_NQR_line_MHz": 0.282}, "Rh": {"Vzz_1e21_V_per_m2": -4.19, "asymmetry": 0.73}, "Pd": {"Vzz_1e21_V_per_m2": -1.16, "asymmetry": 0.5, "isotope": "105Pd", "quadrupole_coupling_size_MHz": 18.5, "highest_NQR_line_MHz": 5.32}}}, "ground_state": {"method": "r²SCAN", "program": "our DFT code", "energy_above_hull_meV_per_atom": 60, "magnetic_order": "antiferromagnetic"}, "notes_on_the_results": {"notes": ["By Löwdin's projections, V's d orbitals hold 3.74 electrons, and dxy + dx²−y² − (dxz + dyz)/2 − dz² is −0.03, with z along the axis of Vzz. These counts move charge from anions to cations, so they compare only between sites with like neighbours, and to about 0.03 electron. A positive imbalance makes Vzz more positive, but uneven p orbitals, which aren't counted, often outweigh it.", "At Rh and Pd, a coarser mesh of k-points may change the gradient by up to a quarter, or by 0.04 × 10²¹ V/m² where it is small."]}, "run_times": {"this_property": ["Our DFT code, r²SCAN single point with electric field gradients, 2 runs (16 atoms, spin-polarised): 85 s (392 k-points) and 2.5 min (880 k-points) on 16 vCPUs (AMD EPYC).", "Our DFT code, r²SCAN single point (16 atoms, 392 k-points, spin-polarised): 72 s on 16 vCPUs (AMD EPYC).", "Together these used 83 vCPU-minutes."]}}